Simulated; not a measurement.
{"formula": "MgP2O6", "space_group": "C2/c", "property": "vacancy", "of": {"defect": "Mg vacancy", "site": ["Mg", "4c", 0.25, 0.25, 0], "charge": 0}, "method": {"name": "r²SCAN supercell, relaxed in a fixed cell", "program": "dft", "known_error": "In 25 pure metals the vacancy's energy was 0.3 eV from the measured one on average and up to 1.1 eV off, and five vacancies other than O's in compounds with a gap were 0.2 to 1.1 eV too low; no alloy or metallic compound was checked, and of magnetic compounds only two oxides, whose O vacancies were 0.3 and 0.9 eV too high."}, "notes": ["It is in a supercell of 108 atoms that repeats every 10.0 Å.", "In the compound the chemical potential of Mg is at most its element's, and wherever it is lower, the vacancy costs less by as much.", "Only the neutral defect was calculated, though in a crystal with a gap a charged one may cost less.", "An element's sites are numbered in the order in which the structure lists them.", "The remaining notes are on the crystal's structure and ground state.", "The gap in r²SCAN is typically 20 to 30% too narrow, by our tests."], "caution": "Some of these results are doubtful; see the notes after them.", "values": {"formation_energy_with_its_atom_put_in_its_element_eV": 11.52, "the_same_with_no_atom_moved_eV": 12.16, "element_as": "hcp Mg (space group P6_3/mmc)", "change_of_net_moment_muB": 2.0}, "structure": {"cell": {"a": 11.749, "b": 8.261, "c": 9.982, "beta": 119.04}, "sites": [["Mg", "4c", 0.25, 0.25, 0], ["Mg", "4e", 0, 0.5526, 0.25], ["P", "8f", 0.0088, 0.2383, 0.4768], ["P", "8f", 0.1972, 0.0096, 0.6967], ["O", "8f", 0.0289, 0.3809, 0.4033], ["O", "8f", 0.0493, 0.2588, 0.9185], ["O", "8f", 0.0759, 0.1072, 0.1517], ["O", "8f", 0.1444, 0.146, 0.5665], ["O", "8f", 0.2016, 0.4191, 0.8246], ["O", "8f", 0.2333, 0.0795, 0.8474]], "relaxed_in": "r²SCAN", "starting_structure": "a calculated one from the Materials Project"}, "ground_state": {"method": "r²SCAN", "program": "dft", "energy_above_hull_meV_per_atom": 0, "magnetic_order": "none"}, "notes_on_the_results": {"notes": ["Of the sites that DFT relaxed, the cheapest is Mg1.", "Relaxing moves the nearest atoms: 6 O by between 0.02 Å inwards and 0.24 Å outwards.", "The crystal's gap in r²SCAN is 6.55 eV, and the vacancy leaves 2.0 empty states in it, about 0.4 eV above the valence band. Its filled levels lie up to about 0.1 eV above the valence band.", "Many real oxides, nitrides and halides trap a hole on one or two anions beside a cation's vacancy, and a functional without exact exchange tends to spread it. So such a vacancy's empty levels may lie much deeper in the gap, and nothing here shows that it is a shallow acceptor.", "A learned potential (PET-OMat) gave DFT its first guesses, and found no other low minimum by pushing the atoms around this vacancy. From the undistorted crystal, DFT reached the same energy. Eight further starting structures for DFT had a new bond between two of the vacancy's anions. Those gave no clearly lower form. Also relaxed: Mg2, 0.30 eV higher (its largest move is O's 0.24 Å)."]}, "run_times": {"this_property": ["The learned potential PET-OMat, relaxations of a supercell with a vacancy (107 atoms, 2 defect positions): 5.9 min on 16 vCPUs (AMD EPYC).", "r²SCAN relaxation in a fixed cell, 23 runs (6 k-points): from 30 s (107 atoms, 7 steps) to 1.9 min (107 atoms, spin-polarised, 10 steps) on 16 vCPUs (AMD EPYC), summing to 26 min.", "r²SCAN single point, 40 runs: from 9 s (36 atoms, 48 k-points) to 70 s (107 atoms, 16 k-points, spin-polarised) on 16 vCPUs (AMD EPYC), summing to 31 min.", "r²SCAN single point (36 atoms, 18 k-points): 19 s on 4 vCPUs (AMD EPYC).", "Together these used 17 vCPU-hours.", "Its runs, timed or not, include those on the perfect crystal, but not any shared ones behind its element's energy."]}}